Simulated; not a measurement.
{"formula": "Ba2MgFeO6", "space_group": "Fm-3m", "property": "plasma frequency and Fermi velocity", "method": {"name": "r²SCAN+U (U = 2.5 eV on Fe)", "program": "The DFT code and BoltzTraP2 26.3.1", "known_error": "In our tests on 28 metals, its plasma frequencies missed the measured ones by 13% in the median and were mostly too high, most of all in the magnets Fe and FeSn, at 1.7 and 2.6 times the measured."}, "notes": ["BoltzTraP2 interpolated the bands from 72 irreducible k-points. The sums over the Fermi surface are at 300 K, without spin–orbit coupling. The plasma frequency is Drude's, unscreened. All electrons are taken to have one mean free path λ, which isn't calculated. Correlations that make electrons heavier are left out.", "These figures depend on the U, and this method can leave a real Mott insulator metallic.", "These are the figures of the magnetic order that is given, and can change much with that order.", "The remaining notes are on the crystal's structure and ground state.", "r²SCAN+U can choose the wrong magnetic order, or give one to a crystal that really has none."], "caution": "The crystal's structure or ground state is in some doubt; see the notes after the results.", "structure": {"cell": {"a": 7.975}, "sites": [["Ba", "8c", 0.25, 0.25, 0.25], ["Mg", "4a", 0, 0, 0], ["Fe", "4b", 0.5, 0.5, 0.5], ["O", "24e", 0.2655, 0, 0]], "relaxed_in": "r²SCAN+U (U = 2.5 eV on Fe)", "starting_structure": "a calculated one from the Alexandria database"}, "values": {"plasma_frequency_eV": 1.79, "rms_fermi_velocity_1e5_m_per_s": 1.82, "resistivity_times_mean_free_path_1e-16_ohm_m2": 29.8, "spin_polarisation_of_current_percent": -100}, "ground_state": {"method": "r²SCAN+U", "program": "dft", "energy_above_hull_meV_per_atom": 100, "magnetic_order": "ferromagnetic"}, "notes_on_the_results": {"notes": ["The mean plasma frequency is 0.00 eV for the majority spin and 1.79 eV for the minority spin, which add in squares. In these sums the two spins have 0.00 and 0.47 states per eV and atom. With one relaxation time, the current's spin polarisation is 100%, in favour of the minority spin.", "The remaining notes are on the crystal's structure and ground state.", "The Fe ions lie on a symmetry axis and, by a rough count from the net moment, may have their d level partly filled. Uniform strains that split it led to no clearly lower state, but no run started from a Jahn–Teller distortion that alternates from ion to ion. So r²SCAN+U could have missed a gap that needs such a distortion, or an order of the orbitals or charges.", "The crystal comes out as a metal with its U, which suits insulators: a U favours moments, and an order of charges or orbitals that would open a gap can be missed."]}, "run_times": {"this_property": ["r²SCAN+U single point with band energies, 3 runs (10 atoms, 1,024 k-points, spin-polarised): from 6 s (bands at 29 k-points) to 20 s (bands at 320 k-points) on 16 vCPUs (AMD EPYC), summing to 42 s.", "BoltzTraP2, band interpolation and Boltzmann transport, 2 runs (10 atoms, 12 bands): 5 s (29 irreducible k-points) and 6 s (72 irreducible k-points) on 4 vCPUs (AMD EPYC).", "Together these used 12 vCPU-minutes."]}}